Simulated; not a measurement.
{"film": "amorphous Ga–Zn oxide (Ga:Zn = 5:1)", "defect": "one added H", "method": "Plane-wave PAW DFT in VASP 6.6.1, with the potentials In_d, Ga_d_GW, Zn, O and H, at 450 eV, in a periodic amorphous cell of about 72 metal atoms, made self-consistent at the one k-point (¼, ¼, ¼). Each run begins with a rough one in PBEsol, which in a charged cell gives a BRMIX warning, as it starts from neutral atoms. Every run is a single point at a structure that r²SCAN relaxed in our DFT code, in a cell that a learned potential had quenched. A defect's structure is a minimum from a search about one site. It needn't be the lowest there, nor its charge the stable one. The cell has one defect for about 100 O, and a uniform background cancels any charge. Its O are matched to the perfect film's by the least movement, which also names any vacant site, and a distance from the defect is from the nearest of that site and its H. r²SCAN and LAK are meta-GGAs, and HSE06 is a screened hybrid. A quadrupole coupling, as NMR sees it, is C_Q = eQV_zz/h, where V_zz is the largest principal value in size of the electric field gradient at the nucleus, with the atoms at rest and no spin. η is that tensor's asymmetry, from 0 to 1, and near 1 the sign of C_Q means little. Q is 2.85783 for ²H, −25.58 for ¹⁷O, 772 for ¹¹⁵In, 107 for ⁷¹Ga and 122 for ⁶⁷Zn, in mb (Pyykkö, Mol. Phys. 116, 1328, 2018), the last good to 8%. The cores are frozen, so their polarisation is left out. The atoms described are any H, any hydroxyl's O, the nearest metal to any H on metal and, where electrons are trapped, the nearby metal or pair of metals whose spheres gain most s electrons in r²SCAN. Beside an H, those must also match the metals that hold the electrons in our DFT code. If that leaves no O or no metal, the most changed one is added, which is that within 4 Å whose 1s level the defect moves most, up or down. In, Ga and Zn count as bonded to O within 2.65, 2.35 and 2.5 Å, and to H within 2.45, 2.2 and 2.25, and H to O within 1.3.", "film's_making": "The film is modelled by 8 cubic, periodic and stoichiometric cells of 174 atoms, with no surface and no hydrogen of their own. A learned potential cooled each from a melt, at 10 K/ps from 1,900 to 700 K, at no pressure. r²SCAN relaxed the cells to zero pressure, though a cube keeps a shear stress of about 1 GPa, and aged them: it put a vacancy (neutral, and +2) or a proton at each O, or a hydride beside each metal atom, relaxed, undid that and relaxed again, and kept any form that was over 0.04 eV lower with no O–O or metal–metal bond. A wider search can still find lower ones. A sputtered or ALD film isn't made so, and its structure may differ.", "known_errors": "Against PySCF's r²SCAN with all electrons in 11 small molecules, the gradients at In, Ga and Zn were on average 10 to 12% too small with the usual potentials, and 2 to 4% with semicore ones, which free the next s and p shells. With either they were about 4% too small at O, and 3% too large at H. In four cells of amorphous InGaZnO₄, semicore potentials raised In's by 10%, Ga's by 9% and Zn's by 4%. No value here is corrected for that. In five defects' cells with the usual potentials, a cutoff of 600 eV or four k-points moved an element's in r²SCAN by under 1% on average. No larger cell was tried, and no second code has repeated a film.", "lab_check": "Against seven measured couplings of Zn, Ga and O in crystalline oxides and hydroxides, r²SCAN's median miss was 20%, which misses our bar of 15%, LAK's 20% and HSE06's 18%. r²SCAN's were 20 to 26% too small at three Ga, 43% at the one Zn, and up to 17% too large at three O. With semicore potentials, which we tried afterwards, its median miss was 18%. We found none at In or H, or in a film.", "series": "Quadrupole couplings: added H atoms in amorphous Ga–Zn oxide (Ga:Zn = 5:1)", "cell": {"name": "cell 4, site 165", "atoms_with_no_defect": "Ga60 Zn12 O102", "side_Å": 12.78, "film's_density_g/cm³": 5.2}, "charge": "+1", "hydrogen_is": "a hydroxyl", "atoms_within_4_Å_of_the_defect_or_described_below,_by_their_numbers_in_this_cell,_xyz_in_Å": "H 174: 0.00 0.00 0.00; O 134: 0.41 0.80 -0.36; O 121: -0.17 -1.63 1.23; Ga 41: -0.39 1.01 -2.08; Ga 19: 2.11 0.92 0.52; O 88: -1.97 0.27 -1.32; O 161: 1.22 0.40 2.23; Ga 33: -0.54 -0.16 2.60; O 75: -2.04 0.55 1.71; O 104: 2.58 -0.93 0.11; Ga 52: 1.61 -2.11 1.17; Ga 32: -2.95 0.86 0.13; O 138: 0.35 -0.37 -3.07; Ga 26: -0.77 -3.05 0.13; O 112: -1.20 -2.47 -1.61; O 82: 1.90 2.84 0.90; Ga 6: -2.63 -1.35 -2.08; O 125: 0.58 2.56 -2.51; O 147: 1.03 -3.59 0.06; Ga 49: 0.45 -2.30 -3.06; O 91: 3.50 1.55 -0.72", "nuclei": [{"nucleus": "²H of atom 174", "is": "a hydroxyl's H", "neighbours_(and_how_many_O_each_metal_has)": "nearest O at 0.971 and 2.05 Å; its O has Ga at 1.91 Å (5 O), Ga at 1.91 Å (6 O)", "C_Q_MHz": {"r²SCAN": 0.272, "LAK": 0.271, "HSE06": 0.274}, "η": {"r²SCAN": 0.1, "LAK": 0.1, "HSE06": 0.1}}, {"nucleus": "¹⁷O of atom 134", "is": "a hydroxyl's O", "neighbours_(and_how_many_O_each_metal_has)": "Ga at 1.91 Å (5 O), Ga at 1.91 Å (6 O); H at 0.971 Å", "from_the_defect_Å": 0.97, "in_the_perfect_film": "Ga at 1.75 Å (4 O), Ga at 1.79 Å (5 O)", "moved_from_there_Å": 0.39, "in_the_perfect_film_in_r²SCAN": {"C_Q_MHz": 4.56, "η": 0.94}, "C_Q_MHz": {"r²SCAN": 7.09, "LAK": 6.84, "HSE06": 7.26}, "η": {"r²SCAN": 0.77, "LAK": 0.91, "HSE06": 0.73}}, {"nucleus": "⁷¹Ga of atom 19", "is": "the most changed metal within 4 Å", "neighbours": "O at 1.91, 1.95, 1.97, 1.97, 1.99 and 2.32 Å; nearest metal Ga at 2.80 Å", "from_the_defect_Å": 2.36, "in_the_perfect_film": "O at 1.79, 1.96, 1.97, 1.98 and 2.08 Å; nearest metal Ga at 2.81 Å", "moved_from_there_Å": 0.11, "in_the_perfect_film_in_r²SCAN": {"C_Q_MHz": -11.6, "η": 0.75}, "C_Q_MHz": {"r²SCAN": 11.0, "LAK": 11.2, "HSE06": 11.3}, "η": {"r²SCAN": 0.04, "LAK": 0.04, "HSE06": 0.05}}], "other_atoms_within_4_Å": {"columns": "the atom (and its neighbours), its distance from the defect in Å, C_Q in MHz in the perfect film in r²SCAN, the same here in r²SCAN, LAK and HSE06, and η here in r²SCAN", "rows": ["O 121 (Ga3) 2.05 5.52 4.68 4.37 4.87 0.39", "Ga 41 (5 O, was 4 O) 2.35 -25.9 -9.7 -10.0 -10.0 0.69", "O 88 (Ga3) 2.39 5.43 5.95 5.64 6.11 0.31", "O 161 (Ga3) 2.58 -4.35 4.48 -4.28 4.67 0.99", "Ga 33 (5 O) 2.66 -20.5 -22.6 -22.8 -23.5 0.12", "O 75 (Ga3) 2.72 4.48 4.67 4.35 4.87 0.58", "O 104 (Ga3) 2.74 5.11 5.25 4.92 5.46 0.39", "Ga 52 (4 O) 2.90 25.5 -24.2 -24.4 -25.2 0.93", "Ga 32 (4 O) 3.07 27.0 25.6 25.5 26.4 0.23", "O 138 (Ga2Zn) 3.11 5.61 5.87 5.49 6.05 0.58", "Ga 26 (4 O) 3.15 18.2 17.4 17.4 17.9 0.84", "O 112 (Ga4) 3.18 -3.05 -2.81 -2.65 -2.94 0.95", "O 82 (Ga3) 3.53 4.43 5.16 4.92 5.34 0.73", "Ga 6 (5 O, was 4 O) 3.61 -14.4 -17.1 -17.2 -17.7 0.65", "O 125 (Ga3) 3.63 5.66 4.67 4.38 4.87 0.70", "O 147 (Ga3) 3.74 5.49 5.53 5.18 5.72 0.55", "Ga 49 (5 O) 3.85 19.6 20.5 20.6 21.0 0.23", "O 91 (Ga3) 3.89 6.12 6.14 5.76 6.36 0.36"]}, "run_times": ["r²SCAN ground state, with core levels and field gradients, in VASP, 2 runs (174 to 175 atoms): 527 to 585 s each on 16 vCPUs (Intel Xeon).", "LAK ground state, with core levels and field gradients, in VASP (175 atoms): 548 s on 16 vCPUs (Intel Xeon).", "HSE06 ground state, with core levels and field gradients, in VASP (175 atoms): 3,395 s on 16 vCPUs (AMD EPYC)."]}